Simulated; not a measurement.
{"formula": "EuMg5As4", "space_group": "P-3m1", "property": "electric field gradients and quadrupole couplings", "method": {"name": "r²SCAN", "program": "dft", "known_error": "In our tests on 74 crystals, none a known magnet or with a U, 83 quadrupole couplings lay typically 10% from the measured ones, but small ones can be far off, and in four salts with nearly degenerate d orbitals Fe's Mössbauer splittings were mostly 1.6 to 3 times too large."}, "notes": ["The gradients are for atoms at rest. Vzz is the tensor's principal value of largest size. A coupling is the size of eQVzz/h, for the isotope's tabulated quadrupole moment Q (Stone, IAEA, INDC(NDS)-0833, 2021). A site's number counts its element's sites in the structure's order.", "Spin–orbit coupling is left out, which can move the gradients at and beside Eu. In our tests it moved some heavy elements' by next to nothing, and Bi's in Bi₂Se₃ by over half.", "We haven't compared a gradient at Eu with measurement, so the known error doesn't cover it.", "The gradients are those of the magnetic state, whose order, uneven filling of the orbitals or slight distortion can give a site a gradient or an asymmetry that the structure's symmetry forbids. Where it makes a site's atoms differ, the largest is given. An NQR line leaves out the hyperfine field of that order, which would split it.", "The remaining notes are on the crystal's structure and ground state.", "r²SCAN can make the volume of a compound of divalent Eu 5% too small.", "r²SCAN can choose the wrong magnetic order in a metal."], "caution": "Some of these results are doubtful; see the notes after them.", "values": {"sites": {"Eu": {"Vzz_1e21_V_per_m2": -1.64, "asymmetry": 0.0, "isotope": "151Eu", "quadrupole_coupling_size_MHz": 35.8, "highest_NQR_line_MHz": 10.7}, "Mg1": {"Vzz_1e21_V_per_m2": 0.1, "asymmetry": 0.0, "isotope": "25Mg", "quadrupole_coupling_size_MHz": 0.485, "highest_NQR_line_MHz": 0.146}, "Mg2": {"Vzz_1e21_V_per_m2": 0.19, "asymmetry": 0.0, "isotope": "25Mg", "quadrupole_coupling_size_MHz": 0.915, "highest_NQR_line_MHz": 0.274}, "Mg3": {"Vzz_1e21_V_per_m2": 0.35, "asymmetry": 0.0, "isotope": "25Mg", "quadrupole_coupling_size_MHz": 1.7, "highest_NQR_line_MHz": 0.51}, "As1": {"Vzz_1e21_V_per_m2": 0.05, "asymmetry": 0.0, "Vzz_axis": "along c (towards a neighbouring Mg)", "isotope": "75As", "quadrupole_coupling_size_MHz": 0.377, "highest_NQR_line_MHz": 0.189}, "As2": {"Vzz_1e21_V_per_m2": 1.37, "asymmetry": 0.0, "Vzz_axis": "along c (towards a neighbouring Mg)", "isotope": "75As", "quadrupole_coupling_size_MHz": 10.3, "highest_NQR_line_MHz": 5.14}}}, "structure": {"cell": {"a": 4.326, "c": 14.002}, "sites": [["Eu", "1a", 0, 0, 0], ["Mg", "1b", 0, 0, 0.5], ["Mg", "2d", "1/3", "2/3", 0.1934], ["Mg", "2d", "1/3", "2/3", 0.6699], ["As", "2d", "1/3", "2/3", 0.3887], ["As", "2d", "1/3", "2/3", 0.8653]], "relaxed_in": "r²SCAN", "starting_structure": "a calculated one, made by putting other elements into a structure from the Materials Project or the Crystallography Open Database and relaxing it with the learned potential PET-OMat"}, "ground_state": {"method": "r²SCAN", "program": "dft", "energy_above_hull_meV_per_atom": 19, "magnetic_order": "ferromagnetic", "kind_of_order_is_decided_in_this_method": false}, "notes_on_the_results": {"notes": ["By Löwdin's projections, As1's p orbital along the axis of Vzz holds 1.67 electrons, and the two across it 1.68 each on average; As2's p orbital along the axis of Vzz holds 1.55 electrons, and the two across it 1.56 each on average. These counts move charge from anions to cations, so they compare only between sites with like neighbours, and to about 0.03 electron. In our tests an imbalance of under 0.2 electron followed the gradient poorly.", "At Eu, Mg1, Mg2 and Mg3, a coarser mesh of k-points may change the gradient by up to a quarter, or by 0.04 × 10²¹ V/m² where it is small.", "The remaining notes are on the crystal's structure and ground state.", "The magnetic order is undecided, since the lowest states are too close to rank with confidence.", "r²SCAN puts europium's filled 4f states too high, which often closes a gap, and then makes its magnetic order unreliable. In that functional the crystal's electrons nearly fill whole bands, so the real one may well be a semiconductor."]}, "run_times": {"this_property": ["r²SCAN single point with electric field gradients, 2 runs (10 atoms, spin-polarised): 49 s (900 k-points) and 99 s (2,166 k-points) on 16 vCPUs (Intel Xeon).", "r²SCAN single point (10 atoms, 576 k-points, spin-polarised): 19 s on 16 vCPUs (AMD EPYC).", "Together these used 45 vCPU-minutes."]}}